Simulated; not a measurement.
{"series": "Guests making the same hops into vacancies of amorphous Ru₈₀P₂₀, in which only the guest changes", "guest": "Sb", "host": "amorphous Ru₈₀P₂₀", "what": "One Sb atom on a site of Ru, hopping into a vacancy of that site's element beside it. A real glass needn't diffuse by vacancies, which can close up, above all when it's warm.", "method": "Plane-wave PAW DFT in our DFT code, in neutral cells at the host's own lattice, with a Gaussian smearing of 0.1 eV and no vibrational terms. r²SCAN relaxed the atoms to about 0.025 eV/Å, and ran climbing-image elastic bands to 0.06, at the one k-point (¼, ¼, ¼) and without the program's default test that a top has only one unstable direction. Its energies are single points with a search for lower electronic states, on a shifted 2×2×2 mesh, with a smooth cutoff centred on 510 eV, and are extrapolated to no smearing. PBEsol and RPBE have the same structures, scaled to the host's volume in that functional, with no relaxation or search of their own, so a very low barrier can come out negative. They start from r²SCAN's state, or for a foreign guest from V to Ni afresh, with a moment on it.", "search": "The learned potential PET-MAD-S 1.6 tried 96 random vacancies, each with up to three of its nearest like atoms. 89 stayed open at both ends of a hop with a barrier, and each took its easiest such hop. r²SCAN ran 12 of them for the host's own atom, and these are among those that it confirmed. So they aren't a fair sample of all its sites, and probably favour that atom over a guest. A guest starts from that atom's band. The potential also relaxed three bowed paths for it, and r²SCAN ran the lowest that went another way, if that was about as low. Other neighbours' hops, and the vacancy's way back round the guest, weren't tried.", "definitions": "The substitution energy is that of exchanging a host atom for the guest, with both elements as reservoirs. It and the binding count from any lower state to which the host relaxed once its atom was put back (host_settled_by_eV). A vacancy's formation energy is against its own element too. The binding is positive where the guest makes the vacancy cheaper to form. The barrier is the path's top over its start. The activation over the host's own atom is the guest's barrier, less that atom's on the same hop and less the binding. An element's reference is its crystal, relaxed in each functional: rhombohedral Sb; hexagonal close-packed Ru. A rate is (kT/h) exp(−barrier/kT), with that prefactor assumed, for a guest that is already at the start. It ignores the hop back, and so is no rate of diffusion. Neighbours lie within 0.45 Å of the sum of the two covalent radii. Charges and volumes are Bader's, and are null where the program warned of unstable basins at or beside the guest, and for Be, whose charges proved erratic. Moments are Hirshfeld's, and in a host that is otherwise no magnet a small one on the cell alone may be an artefact. atoms_near lists those within 3.6 Å of the guest, by their x, y and z from it in Å. band is at the one k-point, and gives each image's distance of the guest from its start in Å, and its energy in eV. Of the other bands, an unfinished one was usually stopped as too high, so its top is no saddle, and one to no well ends under 0.05 eV below its top. band's_warnings are the program's own codes. estimated_change_at_a_relaxed_volume_eV comes from the pressures and the bulk modulus, and isn't included in any value.", "lab_check": "This missed its check. In 16 cases in Pd–Cu–Si and Fe–Ni–B glasses, changes between guests in the main method's mean activation over the host's own atom were set against those in measured activation energies of diffusion (as tabulated by Faupel et al., Rev. Mod. Phys., 2003). They were off by a mean of 0.92 eV, or 105% of their measured size, and 20 of the 45 over 0.3 eV had the right sign. No barrier, binding, substitution energy or vacancy's energy was checked by itself.", "known_errors": "Sites differ, and one guest's barriers in one host scatter by a median 60% of their mean. A missed path leaves a barrier too high. Twice as many bowed paths from another seed moved 48 barriers by a mean of 0.000 eV (0.0% of their mean size). Going from the one k-point to the mesh moved 1309 barriers of voids and vacancies by a mean of 0.05 eV (5% of their mean size), and a 3×3×3 mesh then moved 16 voids' barriers by a mean of 0.02 eV (1% of their mean size). VASP's r²SCAN, on the same structures, differed from 23 barriers by a mean of 0.005 eV (0.5% of their mean size). The test of a top's order left 13 voids' barriers unchanged, 12 of them in metallic glasses. Three more, in trial cells of nitrides, gave no comparison, as the repeat found a lower start. No larger cell was tried.", "the_host": {"cells": "3 periodic cells with no surface, chosen from four or five for a low energy and no strong Bragg peak, though so small a cell can be partly ordered or demixed. Learned potentials quenched them from the melt (NEP89, under 1 GPa, at about 2 and 40 K/ps). The learned PET-MAD-S 1.6 annealed each briefly and kept whichever of 500 or more local disturbances, swaps of unlike atoms among them, lowered it, and r²SCAN relaxed it to about zero stress. Such a glass can still settle further, and a deposited film can be more porous, less pure or crystalline.", "atoms_in_a_cell": {"P": 20, "Ru": 80}, "in_r²SCAN_without_spin": {"density_g_cm3": 10.66, "one_cell's_rough_bulk_modulus_GPa": 290, "states_at_the_Fermi_level_per_eV_and_atom": 0.82, "mean_Bader_charges_e": {"P": -0.18, "Ru": 0.04}}}, "over_the_hops": {"on_Ru_sites": {"substitution_energy_eV": {"count": 4, "mean": {"r²SCAN": 0.24, "PBEsol": 0.17, "RPBE": 0.3}, "r²SCAN's_range": [-0.58, 0.67], "r²SCAN's_standard_error": 0.29, "methods'_agreement_beyond_0.05_eV": {"on_each_member's_sign": {"agree": 4, "disagree": 0}, "on_each_pair's_order": {"agree": 5, "disagree": 0, "too_close_to_tell": 1}}}, "binding_to_the_vacancy_eV": {"count": 4, "mean": {"r²SCAN": 0.6, "PBEsol": 0.63, "RPBE": 0.58}, "r²SCAN's_range": [0.54, 0.65], "r²SCAN's_standard_error": 0.02, "methods'_agreement_beyond_0.05_eV": {"on_each_member's_sign": {"agree": 4, "disagree": 0}, "on_each_pair's_order": {"agree": 0, "disagree": 0, "too_close_to_tell": 6}}}, "barrier_eV": {"count": 4, "mean": {"r²SCAN": 0.63, "PBEsol": 0.57, "RPBE": 0.55}, "r²SCAN's_range": [0.29], "r²SCAN's_standard_error": 0.16, "methods'_agreement_beyond_0.05_eV": {"on_each_member's_sign": {"agree": 4, "disagree": 0}, "on_each_pair's_order": {"agree": 5, "disagree": 0, "too_close_to_tell": 1}}}, "activation_over_the_host's_own_atom_eV": {"count": 4, "mean": {"r²SCAN": -0.95, "RPBE": -0.95}, "r²SCAN's_range": [-1.31, -0.36], "r²SCAN's_standard_error": 0.22, "methods'_agreement_beyond_0.05_eV": {"on_each_member's_sign": {"agree": 4, "disagree": 0}, "on_each_pair's_order": {"agree": 5, "disagree": 0, "too_close_to_tell": 1}}}}}, "hops": [{"hop": 1, "cell": 1, "between_sites_of": "Ru", "doubts": ["Some of these results are doubtful; see the notes after them."], "barrier_eV": {"PBEsol": 0.96, "RPBE": 0.89}, "end_over_start_eV": {"r²SCAN": 1.01, "PBEsol": 1.0, "RPBE": 0.9}, "substitution_energy_eV": {"r²SCAN": 0.24, "PBEsol": 0.23, "RPBE": 0.32}, "binding_to_the_vacancy_eV": {"r²SCAN": 0.63, "PBEsol": 0.62, "RPBE": 0.6}, "activation_over_the_host's_own_atom_eV": {"PBEsol": -1.45, "RPBE": -1.27}, "barrier_of_the_host's_own_atom_eV": {"PBEsol": 1.78, "RPBE": 1.57}, "vacancy's_formation_energy_with_no_guest_eV": {"r²SCAN": 1.56, "PBEsol": 1.79, "RPBE": 1.5}, "log10_of_the_hop's_rate_per_s": {"100 °C": {"r²SCAN": -0.8, "PBEsol": 0.0, "RPBE": 0.8, "spread": 1.6}, "400 °C": {"r²SCAN": 5.5, "PBEsol": 6.0, "RPBE": 6.5, "spread": 1.0}}, "in_r²SCAN": {"with_no_vacancy": {"distance_from_the_site_Å": 0.3, "neighbours": {"P": {"count": 1, "shortest_Å": 2.75, "mean_Å": 2.75}, "Ru": {"count": 10, "shortest_Å": 2.6, "mean_Å": 2.77}}, "charge_e": 0.53, "volume_Å³": 15.8, "moment_μB": 0.0}, "at_the_start": {"neighbours": {"P": {"count": 1, "shortest_Å": 2.76, "mean_Å": 2.76}, "Ru": {"count": 10, "shortest_Å": 2.59, "mean_Å": 2.82}}, "charge_e": 0.48, "volume_Å³": 17.0, "moment_μB": 0.0, "atoms_near": "Ru 1.86 -1.77 0.30; Ru -1.66 1.74 0.97; Ru -0.75 1.98 -1.54; Ru 1.38 0.44 2.20; Ru -1.22 -0.65 -2.38; Ru -2.61 -0.88 0.14; P 0.83 -1.81 -1.92; Ru -0.61 -2.55 0.94; Ru 2.99 0.81 -0.09; Ru -1.33 -0.19 2.80; Ru 1.56 1.75 -2.23; P -0.02 2.17 2.70"}, "at_the_top": {"neighbours": {"Ru": {"count": 9, "shortest_Å": 2.52, "mean_Å": 2.82}}, "charge_e": 0.47, "volume_Å³": 17.6, "moment_μB": 0.0, "atoms_near": "Ru -1.90 0.12 -1.64; Ru 2.31 -1.10 -0.01; Ru 1.01 0.01 -2.40; Ru 0.48 -1.34 2.18; Ru -2.50 -0.11 0.97; Ru 2.35 1.66 -0.34; P 0.53 2.85 0.48; P -0.96 0.33 2.80; Ru -1.81 2.38 0.10; Ru 2.35 0.62 2.09; Ru 0.23 2.68 -1.88; P -0.18 -3.16 -1.65"}, "moving_most_across_the_top": "the guest", "at_the_end": {"neighbours": {"Ru": {"count": 9, "shortest_Å": 2.52, "mean_Å": 2.8}}, "charge_e": 0.46, "volume_Å³": 17.5, "moment_μB": 0.0}, "jump_Å": 2.04, "neighbours_left_behind": 6, "other_atoms_that_moved_over_1_Å": [], "band": [[0.0, 0.0], [0.2, 0.04], [0.4, 0.09], [0.7, 0.2], [1.0, 0.43], [1.4, 0.83], [1.7, 1.0], [2.0, 1.04], [2.0, 1.03]], "moved_with_spin": false, "rise_in_the_cell's_pressure_from_start_to_top_GPa": 0.32, "estimated_change_at_a_relaxed_volume_eV": {"barrier": -0.01}}, "notes_on_the_results": {"doubts": ["The end lies under 0.05 eV below the top, on the band or in the single points, so the guest may fall straight back."]}}, {"hop": 2, "cell": 1, "between_sites_of": "Ru", "barrier_eV": {"r²SCAN": 0.74, "PBEsol": 0.58, "RPBE": 0.61}, "end_over_start_eV": {"r²SCAN": 0.66, "PBEsol": 0.56, "RPBE": 0.55}, "substitution_energy_eV": {"r²SCAN": -0.58, "PBEsol": -0.57, "RPBE": -0.42}, "binding_to_the_vacancy_eV": {"r²SCAN": 0.54, "PBEsol": 0.63, "RPBE": 0.54}, "activation_over_the_host's_own_atom_eV": {"r²SCAN": -0.36, "PBEsol": -0.55, "RPBE": -0.43}, "barrier_of_the_host's_own_atom_eV": {"r²SCAN": 0.57, "PBEsol": 0.5, "RPBE": 0.5}, "vacancy's_formation_energy_with_no_guest_eV": {"r²SCAN": 1.53, "PBEsol": 1.74, "RPBE": 1.46}, "log10_of_the_hop's_rate_per_s": {"100 °C": {"r²SCAN": 2.9, "PBEsol": 5.1, "RPBE": 4.7, "spread": 2.2}, "400 °C": {"r²SCAN": 7.6, "PBEsol": 8.8, "RPBE": 8.6, "spread": 1.2}}, "in_r²SCAN": {"with_no_vacancy": {"distance_from_the_site_Å": 0.1, "neighbours": {"Ru": {"count": 10, "shortest_Å": 2.58, "mean_Å": 2.76}}, "charge_e": 0.41, "volume_Å³": 16.6, "moment_μB": 0.0}, "at_the_start": {"neighbours": {"Ru": {"count": 9, "shortest_Å": 2.65, "mean_Å": 2.79}}, "charge_e": 0.44, "volume_Å³": 18.6, "moment_μB": 0.0, "cell's_moment_μB": 0.6, "atoms_near": "Ru -0.04 1.50 -2.18; Ru 1.43 0.50 2.19; Ru -2.10 1.63 -0.26; Ru 0.52 -2.03 1.66; Ru -0.76 -2.55 -0.83; Ru -1.29 -0.27 2.48; Ru -1.96 -0.30 -2.05; Ru -0.57 2.31 1.72; Ru 1.57 2.57 -0.23; P 1.42 -0.21 -2.82; Ru -3.25 -0.59 0.47"}, "at_the_top": {"neighbours": {"P": {"count": 1, "shortest_Å": 2.76, "mean_Å": 2.76}, "Ru": {"count": 9, "shortest_Å": 2.63, "mean_Å": 2.91}}, "charge_e": 0.47, "volume_Å³": 18.8, "moment_μB": 0.0, "atoms_near": "Ru 0.02 0.81 2.51; Ru 0.12 -1.93 -1.91; P -0.18 0.12 -2.76; Ru 0.16 2.76 0.09; Ru -0.95 -1.74 1.96; Ru 2.01 -0.84 1.75; Ru -1.50 1.79 -1.81; Ru -2.19 -2.15 -0.39; Ru 1.33 1.90 -2.20; Ru 3.21 0.17 -0.41; P -0.14 -3.28 0.18; Ru 2.11 -2.53 -0.32; Ru 2.44 1.85 1.56"}, "moving_most_across_the_top": "the guest", "at_the_end": {"neighbours": {"P": {"count": 1, "shortest_Å": 2.78, "mean_Å": 2.78}, "Ru": {"count": 10, "shortest_Å": 2.67, "mean_Å": 2.9}}, "charge_e": 0.48, "volume_Å³": 18.4, "moment_μB": 0.0}, "jump_Å": 1.98, "neighbours_left_behind": 5, "other_atoms_that_moved_over_1_Å": [], "band": [[0.0, 0.0], [0.2, 0.09], [0.7, 0.44], [1.2, 0.68], [1.5, 0.72], [1.7, 0.69], [2.0, 0.65]], "moved_with_spin": false, "rise_in_the_cell's_pressure_from_start_to_top_GPa": -0.6, "estimated_change_at_a_relaxed_volume_eV": {"barrier": 0.0}}}, {"hop": 3, "cell": 2, "between_sites_of": "Ru", "barrier_eV": {"r²SCAN": 0.49, "PBEsol": 0.55, "RPBE": 0.42}, "end_over_start_eV": {"r²SCAN": 0.18, "PBEsol": 0.37, "RPBE": 0.17}, "substitution_energy_eV": {"r²SCAN": 0.63, "PBEsol": 0.49, "RPBE": 0.61}, "binding_to_the_vacancy_eV": {"r²SCAN": 0.65, "PBEsol": 0.62, "RPBE": 0.6}, "activation_over_the_host's_own_atom_eV": {"r²SCAN": -0.83, "PBEsol": -0.72, "RPBE": -0.8}, "barrier_of_the_host's_own_atom_eV": {"r²SCAN": 0.67, "PBEsol": 0.65, "RPBE": 0.62}, "vacancy's_formation_energy_with_no_guest_eV": {"r²SCAN": 1.16, "PBEsol": 1.36, "RPBE": 1.12}, "log10_of_the_hop's_rate_per_s": {"100 °C": {"r²SCAN": 6.3, "PBEsol": 5.4, "RPBE": 7.2, "spread": 1.8}, "400 °C": {"r²SCAN": 9.5, "PBEsol": 9.0, "RPBE": 10.0, "spread": 1.0}}, "in_r²SCAN": {"with_no_vacancy": {"distance_from_the_site_Å": 0.1, "neighbours": {"P": {"count": 1, "shortest_Å": 2.76, "mean_Å": 2.76}, "Ru": {"count": 10, "shortest_Å": 2.59, "mean_Å": 2.83}}, "charge_e": 0.5, "volume_Å³": 16.5, "moment_μB": 0.0}, "at_the_start": {"neighbours": {"P": {"count": 1, "shortest_Å": 2.85, "mean_Å": 2.85}, "Ru": {"count": 8, "shortest_Å": 2.62, "mean_Å": 2.8}}, "charge_e": 0.45, "volume_Å³": 17.9, "moment_μB": 0.0}, "at_the_top": {"neighbours": {"Ru": {"count": 8, "shortest_Å": 2.47, "mean_Å": 2.86}}, "charge_e": 0.51, "volume_Å³": 18.7, "moment_μB": 0.0}, "moving_most_across_the_top": "the guest", "at_the_end": {"neighbours": {"P": {"count": 1, "shortest_Å": 2.85, "mean_Å": 2.85}, "Ru": {"count": 7, "shortest_Å": 2.48, "mean_Å": 2.71}}, "charge_e": 0.52, "volume_Å³": 17.9, "moment_μB": 0.0}, "jump_Å": 1.76, "neighbours_left_behind": 5, "other_atoms_that_moved_over_1_Å": [], "band": [[0.0, 0.0], [0.0, 0.17], [0.1, 0.17], [0.1, 0.11], [0.2, 0.06], [0.6, 0.28], [1.2, 0.52], [1.8, 0.18]], "band's_warnings": ["neb_end_point"], "moved_with_spin": false, "rise_in_the_cell's_pressure_from_start_to_top_GPa": 0.35, "estimated_change_at_a_relaxed_volume_eV": {"barrier": 0.0}}}, {"hop": 4, "cell": 3, "between_sites_of": "Ru", "barrier_eV": {"r²SCAN": 0.29, "PBEsol": 0.21, "RPBE": 0.26}, "end_over_start_eV": {"r²SCAN": -0.79, "PBEsol": -0.87, "RPBE": -0.74}, "substitution_energy_eV": {"r²SCAN": 0.67, "PBEsol": 0.54, "RPBE": 0.68}, "binding_to_the_vacancy_eV": {"r²SCAN": 0.6, "PBEsol": 0.64, "RPBE": 0.58}, "activation_over_the_host's_own_atom_eV": {"r²SCAN": -1.31, "PBEsol": -1.35}, "barrier_of_the_host's_own_atom_eV": {"r²SCAN": 1.0, "PBEsol": 0.92, "RPBE": 0.97}, "vacancy's_formation_energy_with_no_guest_eV": {"r²SCAN": 1.51, "PBEsol": 1.84, "RPBE": 1.46}, "log10_of_the_hop's_rate_per_s": {"100 °C": {"r²SCAN": 9.0, "PBEsol": 10.1, "RPBE": 9.4, "spread": 1.1}, "400 °C": {"r²SCAN": 11.0, "PBEsol": 11.6, "RPBE": 11.2, "spread": 0.6}}, "in_r²SCAN": {"with_no_vacancy": {"distance_from_the_site_Å": 0.1, "neighbours": {"P": {"count": 1, "shortest_Å": 2.76, "mean_Å": 2.76}, "Ru": {"count": 9, "shortest_Å": 2.54, "mean_Å": 2.71}}, "charge_e": 0.54, "volume_Å³": 15.4, "moment_μB": 0.0}, "at_the_start": {"neighbours": {"P": {"count": 1, "shortest_Å": 2.91, "mean_Å": 2.91}, "Ru": {"count": 10, "shortest_Å": 2.56, "mean_Å": 2.86}}, "charge_e": 0.52, "volume_Å³": 17.4, "moment_μB": 0.0}, "at_the_top": {"neighbours": {"P": {"count": 1, "shortest_Å": 2.87, "mean_Å": 2.87}, "Ru": {"count": 6, "shortest_Å": 2.49, "mean_Å": 2.65}}, "charge_e": 0.58, "volume_Å³": 17.8, "moment_μB": 0.0, "atoms_near": "Ru -0.30 0.03 2.48; Ru -0.51 -0.20 -2.46; Ru -0.70 2.39 -0.64; Ru 1.68 -1.62 -1.15; Ru -2.51 0.91 0.76; P 2.05 -0.48 1.95; Ru 0.73 -2.34 1.59; P -2.48 1.06 -1.52; Ru 2.99 0.62 -1.36; Ru 2.16 2.62 -0.30; Ru -0.85 2.61 2.05; Ru 1.90 1.83 2.31; Ru 1.00 2.11 -2.63"}, "moving_most_across_the_top": "the guest", "at_the_end": {"neighbours": {"Ru": {"count": 10, "shortest_Å": 2.59, "mean_Å": 2.78}}, "charge_e": 0.51, "volume_Å³": 16.5, "moment_μB": 0.0}, "jump_Å": 2.25, "neighbours_left_behind": 6, "other_atoms_that_moved_over_1_Å": [], "band": [[0.0, 0.0], [0.0, 0.04], [0.1, 0.03], [0.1, 0.07], [0.1, 0.07], [0.3, 0.13], [0.8, 0.24], [1.6, -0.23], [1.8, -0.51], [2.1, -0.85], [2.2, -0.92]], "moved_with_spin": false, "rise_in_the_cell's_pressure_from_start_to_top_GPa": -0.16, "estimated_change_at_a_relaxed_volume_eV": {"barrier": 0.0}}}], "run_times": ["r²SCAN relaxations and elastic bands in our DFT code, for a hop into a vacancy, 4 runs (99 atoms): 25 to 40 s each on one H200.", "searches for lower electronic states, and single points in r²SCAN, PBEsol and RPBE, in our DFT code, 6 runs (99 to 100 atoms): 35 to 132 s each on one H200.", "a search for paths on the learned potential PET-MAD-S 1.6, 4 runs (99 atoms): 466 to 658 s each on 4 vCPUs (AMD EPYC, Intel Xeon).", "r²SCAN relaxations and elastic bands in our DFT code, for a hop into a vacancy, 4 runs (99 atoms): 23 to 75 s each on one H100.", "searches for lower electronic states, and single points in r²SCAN, PBEsol and RPBE, in our DFT code, 9 runs (99 to 100 atoms): 34 to 112 s each on one H100.", "r²SCAN relaxations in our DFT code, of a guest on the host's site, 4 runs (100 atoms): 163 to 181 s each on 8 vCPUs (AMD EPYC 9755).", "r²SCAN relaxation of an element's crystal in our DFT code, 2 runs (2 atoms): 12 to 18 s each on 8 vCPUs (AMD EPYC).", "PBEsol relaxation of an element's crystal in our DFT code, 2 runs (2 atoms): 9 to 12 s each on 8 vCPUs (AMD EPYC).", "RPBE relaxation of an element's crystal in our DFT code, 2 runs (2 atoms): 8 to 16 s each on 8 vCPUs (AMD EPYC)."]}